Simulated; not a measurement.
{"formula": "LiCdBO3", "space_group": "P-1", "property": "Seebeck coefficient against doping and temperature", "of": {"carriers": "electrons"}, "method": {"name": "Boltzmann equation at a constant relaxation time, on HSE06's bands with spin–orbit coupling, as our own script fitted them to its levels and r²SCAN's", "program": "The DFT code and BoltzTraP2 26.3.1", "known_error": "In our only tests with gaps over 1 eV in r²SCAN, on three oxides and TiCoSb, whose gaps reach 2.2 eV, it fell short of all 14 measured coefficients, typically by a third."}, "notes": ["BoltzTraP2 interpolated the bands from 457 k-points that symmetry leaves distinct, and misses further points near the edges by about 1 meV.", "Each mass is that of one parabolic band with as many electrons and the same conductivity or Seebeck coefficient.", "The values without an axis are for grains of all orientations side by side. In so low a symmetry the axes are the conductivity's principal ones, which are found anew at each doping and temperature.", "While one sign of carrier conducts, the coefficient depends on how the relaxation time changes with energy, and not on its length. The second set of values has scattering in proportion to the density of states, which in doped crystals missed measurements by more, nearly always falling short, and sometimes had the wrong sign.", "The highest power factor is sought among the dopings of 10¹⁷ to 10²¹ per cm³ that give the coefficient the carriers' own sign, and leave the Fermi level within 0.5 eV of the gap.", "Doping only moves the Fermi level in the static crystal's bands, which is crude at 10²¹ per cm³. Phonon drag and polarons are left out, and whether the crystal can be so doped or so heated isn't calculated.", "The remaining notes are on the crystal's structure and ground state.", "The gap in r²SCAN is typically 20 to 30% too narrow, by our tests."], "caution": "Some of these results are doubtful; see the notes after them.", "structure": {"cell": {"a": 5.2, "b": 5.248, "c": 6.106, "alpha": 89.5, "beta": 67.56, "gamma": 60.96}, "sites": [["Li", "2i", 0.0657, 0.3651, 0.1654], ["Cd", "2i", 0.3437, 0.7411, 0.2656], ["B", "2i", 0.3016, 0.933, 0.7675], ["O", "2i", 0.1303, 0.8558, 0.6821], ["O", "2i", 0.2234, 0.224, 0.8038], ["O", "2i", 0.4589, 0.2839, 0.1762]], "relaxed_in": "r²SCAN", "starting_structure": "a measured one from the Crystallography Open Database"}, "values": {"net_doping_per_cm3": [1e+18, 1e+19, 1e+20, 1e+21], "seebeck_coefficient_microvolt_per_K": {"300 K": [-400, -209, -67, null], "600 K": [-490, -295, -122, null], "900 K": [-544, -347, -163, null]}, "seebeck_coefficient_with_scattering_by_density_of_states_microvolt_per_K": {"300 K": [-351, -167, -44, null], "600 K": [-442, -248, -86, null], "900 K": [-494, -298, -122, null]}, "seebeck_coefficient_by_axis_microvolt_per_K": {"best conducting": {"300 K": [-400, -210, -67, null], "600 K": [-490, -295, -122, null], "900 K": [-544, -347, -164, null]}, "second": {"300 K": [-400, -209, -67, null], "600 K": [-490, -294, -121, null], "900 K": [-543, -347, -163, null]}, "third": {"300 K": [-400, -209, -67, null], "600 K": [-490, -295, -122, null], "900 K": [-544, -347, -163, null]}}, "conductivity_over_relaxation_time_1e18_per_ohm_m_s": {"300 K": [0.058, 0.57, 5.5, null], "600 K": [0.056, 0.56, 5.5, null], "900 K": [0.055, 0.55, 5.4, null]}, "conductivity_over_relaxation_time_by_axis_1e18_per_ohm_m_s": {"best conducting": {"300 K": [0.062, 0.62, 6.0, null], "600 K": [0.061, 0.61, 5.9, null], "900 K": [0.06, 0.59, 5.8, null]}, "second": {"300 K": [0.059, 0.59, 5.6, null], "600 K": [0.057, 0.57, 5.6, null], "900 K": [0.056, 0.56, 5.5, null]}, "third": {"300 K": [0.052, 0.51, 5.0, null], "600 K": [0.05, 0.5, 4.9, null], "900 K": [0.049, 0.49, 4.8, null]}}, "fermi_level_above_the_conduction_band_bottom_eV": {"300 K": [-0.05, 0.02, 0.15, null], "600 K": [-0.16, -0.04, 0.14, null], "900 K": [-0.3, -0.11, 0.12, null]}, "conductivity_mass_in_electron_masses": {"300 K": [0.49, 0.49, 0.51, null], "600 K": [0.5, 0.5, 0.52, null], "900 K": [0.51, 0.51, 0.53, null]}, "seebeck_mass_in_electron_masses": {"300 K": [0.48, 0.48, 0.49, null], "600 K": [0.49, 0.49, 0.49, null], "900 K": [0.49, 0.49, 0.5, null]}, "highest_power_factor_over_relaxation_time_1e10_W_per_m_K2_s": {"300 K": 2.9, "600 K": 8.1, "900 K": 15}, "doping_at_that_power_factor_per_cm3": {"300 K": 3e+19, "600 K": 9e+19, "900 K": 2e+20}, "seebeck_coefficient_at_that_power_factor_microvolt_per_K": {"300 K": -130, "600 K": -131, "900 K": -135}, "gap_of_these_bands_eV": 4.26}, "ground_state": {"method": "r²SCAN", "program": "dft", "energy_above_hull_meV_per_atom": 0, "magnetic_order": "none"}, "notes_on_the_results": {"notes": ["The bands are r²SCAN's, corrected by a fit to HSE06's own levels at 62 k-points. Near the edges the fit misses a point that is left out of it by about 2 meV, on average.", "The bands have a gap of 4.26 eV, against a gap of 3.10 eV in r²SCAN with spin–orbit coupling.", "Within 0.3 eV of their bottom, the conduction bands have minima at Γ (one valley).", "A null Seebeck coefficient at one doping is where the Fermi level would lie over 0.5 eV beyond the gap, which wasn't calculated."]}, "run_times": {"this_property": ["r²SCAN+SOC single point with band energies, 6 runs (12 atoms, 80 k-points): from 13 s (bands at 20 k-points) to 32 s (bands at 122 k-points) on 16 vCPUs, summing to 2.2 min.", "Gaussian-process model of a hybrid's correction to the bands, 3 runs: 2 s each on 4 vCPUs (AMD EPYC), summing to 6 s.", "HSE06+SOC single point with band energies, 2 runs (12 atoms, 32 k-points, light settings): 89 s (bands at 19 k-points) and 92 s (bands at 23 k-points) on 16 vCPUs (Intel Xeon).", "BoltzTraP2, band interpolation and Boltzmann transport (12 atoms, 7 bands, 457 irreducible k-points): 14 s on 4 vCPUs (AMD EPYC).", "BoltzTraP2, band interpolation and search for valleys (12 atoms, 7 bands, 457 irreducible k-points): 7 s on 4 vCPUs (AMD EPYC).", "Together these used 85 vCPU-minutes."]}}